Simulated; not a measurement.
{"formula": "Ba12In3O4", "space_group": "Im-3", "property": "pair of antisites", "of": {"defect": "Ba and In on each other's sites", "charge": 0}, "method": {"name": "r²SCAN+rVV10 supercell, relaxed in a fixed cell", "program": "dft", "known_error": "It wasn't checked against measurement; in our tests larger cells changed it by up to 0.52 eV, and may change it by more where the two atoms aren't neighbours or leave their sites."}, "values": {"energy_to_exchange_two_nearby_atoms_eV": null}, "structure": {"cell": {"a": 10.962}, "sites": [["Ba", "24g", 0, 0.2431, 0.2658], ["In", "6b", 0, 0.5, 0.5], ["O", "8c", 0.25, 0.25, 0.25]], "relaxed_in": "r²SCAN+rVV10", "starting_structure": "a calculated one from the Alexandria database"}, "ground_state": {"method": "r²SCAN+rVV10", "program": "dft", "energy_above_hull_meV_per_atom": 20, "magnetic_order": "none"}, "notes_on_the_results": {"notes": ["Its energy isn't settled. Of the 30 atoms over 5.5 Å away, it moves 2 by more than the 0.5 Å that is allowed. The largest such move is Ba's 0.66 Å, so the supercell may be too small for it, or the crystal unstable. The crystal itself has a lower form, into which the defect lets it relax. With both atoms back on their own sites, the supercell of 57 atoms relaxes to 5 meV per atom under the crystal, or 0.29 eV in all. There Ba has moved furthest, by 0.52 Å, and to within 0.1 Å the space group is Immm. In a metal, so small a gain may come from the sampling of k-points. In a supercell of 57 atoms that repeats every 11.0 Å, the calculation gave 2.79 eV for the exchange of Ba–In (3.81 Å). The swap is set against the supercell relaxed without it, which lies 0.29 eV under the undistorted crystal. A lone swap's energy in this crystal may be very different, so nothing here counts as a value. A learned potential (PET-OMat) finds the crystal itself ready to distort, as DFT does, so DFT started from the undistorted crystal. Other minima weren't looked for, and one may be lower."]}, "run_times": {"this_property": ["The learned potential PET-OMat, relaxations of a supercell with an antisite pair (57 atoms, 3 defect positions): 36 s on 16 vCPUs (AMD EPYC).", "r²SCAN+rVV10 relaxation in a fixed cell, 2 runs (57 atoms, 9 k-points): 7 s (8 steps) and 8 s (12 steps) on one H100 GPU.", "r²SCAN+rVV10 relaxation in a fixed cell, 2 runs (57 atoms, 9 k-points): 96 s (14 steps) and 3.2 min (16 steps) on 16 vCPUs.", "r²SCAN+rVV10 single point, 3 runs: from 14 s (19 atoms, 6×6×6 k-mesh) to 2.8 min (57 atoms, 72 k-points) on 16 vCPUs, summing to 5.6 min.", "r²SCAN+rVV10 single point (19 atoms, 3×3×3 k-mesh): 17 s on 4 vCPUs (Intel Xeon Platinum 8375C).", "Together these used 2.9 vCPU-hours and 15 s of an H100.", "Its runs, timed or not, include those on the perfect crystal."]}}